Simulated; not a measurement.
{"formula": "CaAcAgTe3", "space_group": "P2_1/m", "property": "point defect", "of": {"defect": "La on Ca's site"}, "method": {"name": "r²SCAN+rVV10 supercell at one k-point, searched from several starting structures in PBEsol, corrected for its size, and set against HSE06's band edges", "program": "VASP 6.6.1, with our DFT code for the band edges and the permittivity, and pydefect 0.10.1 for the correction", "known_error": "Twenty donors' levels were 0.15 eV from measured ones on average, but the seven deeper than 0.1 eV were 0.4 off and the worst 1.4; formation energies were 0.5 eV off for Schottky and Frenkel pairs, nearly all in halides, and a like calculation of neutral oxygen vacancies was 0.8 eV off."}, "notes": ["Charges from +1 to −1 were calculated, in a supercell of 48 atoms whose images lie 11.8 Å apart. There, at one mean-value k-point, away from Γ, VASP relaxed ten defect structures with PBEsol, and then, with r²SCAN+rVV10, the best at each charge that the defect held. A relaxation stops, often at its first step in the second functional, once it is predicted to gain under 4 meV more in the first or 8 meV in the second, and that gain is counted. One that runs out of steps may have up to 50 meV left. The size correction (after Kumagai and Oba) uses a static permittivity of 12.0 to 15.8 by axis.", "Only the nearest neighbours are listed, so longer bonds may be left out.", "The remaining notes are on the crystal's structure and ground state.", "r²SCAN+rVV10 puts Cu's and Ag's filled d levels too high, so such a compound's gap is typically 0.6 to 1.1 eV too narrow, and can close.", "With spin–orbit coupling a gap in r²SCAN+rVV10 is usually too narrow, so it needn't be nearer the real one than the gap without."], "caution": "Some of these results are doubtful; see the notes after them.", "structure": {"cell": {"a": 9.079, "b": 4.47, "c": 9.881, "beta": 103.24}, "sites": [["Ag", "2e", 0.0786, 0.25, 0.0779], ["Ca", "2e", 0.6677, 0.25, 0.6609], ["Ac", "2e", 0.1873, 0.25, 0.7414], ["Te", "2e", 0.093, 0.25, 0.3696], ["Te", "2e", 0.5739, 0.25, 0.3353], ["Te", "2e", 0.7505, 0.25, 0.9899]], "relaxed_in": "r²SCAN+rVV10", "starting_structure": "a calculated one from the Alexandria database"}, "values": {"host_band_gap_eV": 1.48, "stable_charges": [1, 0], "transition_levels": [{"charges": "+1/0", "above_valence_band_eV": 1.45, "below_conduction_band_eV": 0.03, "kind": "shallow donor"}], "formation_energy_with_fermi_level_at_valence_band_top_eV": {"+1": -0.7, "0": 0.75}, "formation_energy_with_fermi_level_in_mid_gap_eV": 0.04, "growth_for_these_energies": {"favours_the_defect": "most", "chemical_potentials_from_elements_at_0_K_eV": {"La": -3.94, "Ca": -3.34}, "in_equilibrium_with": ["the phases into which the crystal would decompose, in its place", "solid AcTe₂ (structure by analogy)", "solid CaTe from the Materials Project", "solid Ac₂Te₃ (structure by analogy)", "solid La₂Te₃ (structure by analogy)"]}}, "ground_state": {"method": "r²SCAN+rVV10", "program": "our DFT code", "energy_above_hull_meV_per_atom": 21, "magnetic_order": "none"}, "notes_on_the_results": {"notes": ["Aligned by the mean electrostatic potential, HSE06's valence-band top lies 0.26 eV below r²SCAN+rVV10's, and its conduction-band bottom 0.08 eV above r²SCAN+rVV10's, whose gap is 1.13 eV with the supercell's settings. These values leave out spin–orbit coupling, which narrows the ground state's gap by 0.21 eV. Unless it is said below, a deep level stays put while those edges move, so its depth changes by that edge's shift.", "The level (+1/0) is shallow: no deeper state of its electron was found by a search that began in PBEsol, and a hydrogen-like model with a calculated band mass of 0.4 free-electron masses binds it by roughly 0.028 eV.", "At a charge of +1, it has 6 Te at 3.14 to 3.19 Å and 2 Ag at 3.74 Å, where Ca had 6 Te at 3.13 to 3.18 Å and 2 Ag at 3.77 Å.", "These energies put the crystal 21 meV per atom above its competing phases of other formulas, which is within the functional's error, so it is taken as level with them, which narrows the chemical potentials' range or fixes them.", "Where La has a partly filled d or f shell, its levels are less sure, since r²SCAN misplaces such a shell. At a charge of −1 the extra electrons spread widely from each of the search's usual starting structures that settled in PBEsol, whose conduction band lies too low. So four distorted starting structures were relaxed again at a k-point where that band lies 0.47 eV higher. None gave a settled structure with those electrons localised in the gap. A DX centre isn't ruled out.", "With the Fermi level less than 0.70 eV above the valence-band top its energy is below zero, so it would form until it had pushed the Fermi level back."]}, "run_times": {"this_property": ["Our DFT code, r²SCAN single point, 2 runs (12 atoms): 26 s (30 k-points) and 66 s (100 k-points) on 4 vCPUs (Intel Xeon).", "Our DFT code, r²SCAN single point with band energies (12 atoms, 30 k-points, bands at 68 k-points): 12 s on 16 vCPUs (AMD EPYC).", "Our DFT code, r²SCAN single point with band energies, 3 runs (12 atoms): from 30 s (30 k-points, bands at 20 k-points) to 34 s (48 k-points, bands at 4 k-points) on 4 vCPUs (Intel Xeon), summing to 98 s.", "Our DFT code, HSE06 single point with band energies (12 atoms, 30 k-points, bands at 3 k-points): 2.8 min on 32 vCPUs (Intel Xeon).", "Our DFT code, r²SCAN DFPT Γ-point phonons, permittivity and Born charges with their ground state (12 atoms, 72 k-points, 192-point k-mesh for the field's response in a reduced basis): 14 min on 16 vCPUs (AMD EPYC).", "pydefect, finite-size charge corrections, 9 runs: 2 to 3 s each on 4 vCPUs (Intel Xeon), summing to 19 s.", "Its runs, timed or not, include those on the perfect crystal, and any on an element, but not those behind its hull of competing phases."]}}